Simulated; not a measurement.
{"formula": "BaCa2ZnS4", "space_group": "Cmcm", "property": "Bader charges", "method": {"name": "r²SCAN, with Bader's analysis of the density", "program": "our DFT code", "known_error": "In our tests on over 100 crystals, our DFT code's and VASP's mean charges of an element differed by 0.01 e in the median, and by about 0.3 e at most, in perchlorates, where our DFT code's match a calculation with all the electrons."}, "notes": ["Sites are numbered by element in the order of the structure's list, and are given only where an element's atoms differ by 0.05 e or more.", "A Bader charge is not an oxidation state: in a salt it's usually smaller, and in an alloy it also counts how the atoms share the space.", "Our own script averages the atoms' charges, and gives any maximum of the density on a bond between two like atoms of a non-metal or metalloid to those atoms.", "The remaining notes are on the crystal's structure and ground state.", "The gap in r²SCAN is typically 20 to 30% too narrow, by our tests."], "values": {"mean_charges_e": {"Ba": 1.51, "Ca": 1.52, "Zn": 0.89, "S": -1.36}, "charges_of_unlike_sites_e": {"S1": -1.5, "S2": -1.26, "S3": -1.35}, "mean_basin_volumes_Å3": {"Ba": 26.8, "Ca": 13.3, "Zn": 12.7, "S": 32.0}}, "structure": {"cell": {"a": 4.047, "b": 13.739, "c": 13.954}, "sites": [["Ba", "4c", 0, 0.1118, 0.25], ["Ca", "8f", 0, 0.3702, 0.0508], ["Zn", "4c", 0, 0.8383, 0.25], ["S", "4a", 0, 0, 0], ["S", "4c", 0, 0.4323, 0.25], ["S", "8f", 0, 0.2634, 0.6191]], "relaxed_in": "r²SCAN", "starting_structure": "a calculated one from the Alexandria database"}, "ground_state": {"method": "r²SCAN", "program": "our DFT code", "energy_above_hull_meV_per_atom": 27, "magnetic_order": "none"}, "run_times": {"this_property": ["Our DFT code, r²SCAN single point with Bader charges (16 atoms, 96 k-points): 35 s on 4 vCPUs (AMD EPYC)."]}}